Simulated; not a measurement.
{"film": "amorphous Ga–Zn oxide (Ga:Zn = 1:1)", "defect": "one H in an oxygen vacancy", "series": "Single H atoms in oxygen vacancies in amorphous Ga–Zn oxide (Ga:Zn = 1:1), from site to site", "method": "Plane-wave PAW DFT in our DFT code, at the one k-point (¼, ¼, ¼) and at the film's own fixed lattice. r²SCAN found the structures, with the middle of a smooth cutoff at 330 eV in the searches and then at 540 eV. HSE06, DD-PBE0 and HISS are single points at those structures, at 510 eV. DD-PBE0 has 1/ε∞ = 0.306 of exact exchange, by the film's calculated ε∞, and HISS is a double range-separated hybrid. An even number of electrons was relaxed without spin, and then tested for a lower magnetic state in r²SCAN, but in the hybrids only at saddles with a narrow gap. \"HSE06, relaxed\" is no single point, but has each structure converged again in HSE06. At each charge DFT relaxed starting structures about the site, and for a full shell that stayed there a learned potential proposed more. The lowest form at the site was taken, which needn't be the lowest in the cell. Where hops were searched, it then settled, step by step, into any lower minimum that it reaches with its electrons kept, either over less than 0.2 eV or, if that minimum is no hop away, by a way no higher than its lowest hop. Values are for the settled form unless they say otherwise. Only forms with the H on metal were searched, and a hydroxyl beside trapped electrons may lie lower. Further electrons count as the defect's if a metal within 4.2 Å of the H has a good share of them, so their trap may be a new bond beside it. Some starts at −1 moved metals or an O by 1 to 3 Å to make room for one, and how fast such a form arises is unknown. The learned potential followed up only the first round of those starts, and only where that gave a new or lower form. A formation energy has the Fermi level at the conduction edge, counts O from ½O₂ and H from ½H₂ at rest, and has Kumagai and Oba's correction for a charge's images. A level (q/q′) is the Fermi level at which those charges tie. Levels are counted from the same method's conduction edge in the perfect cell, with its atoms at rest, so a negative one is in the gap and a positive one in the band. That edge is at Γ, from a 2×2×2 mesh. Electrons that spread over more than a quarter of the atoms are the band's, and give no value. Atoms' shares and charges, lengths and harmonic wavenumbers are r²SCAN's. A free energy adds the ideal gas and three modes for each atom that comes or goes, and no other change in the film's vibrations or edges. To see whether the glass itself had relaxed, each full shell's form was undone, with any missing O put back in the best of up to 25 holes. A form one hop away wasn't, and may include such a gain. It's the end of one of the lowest few hops, and others may end lower. In, Ga and Zn count as bonded to O within 2.65, 2.35 and 2.5 Å, and to H within 2.45, 2.2 and 2.25. A bond to O is broken or made if it passes that by 0.15 Å on both sides. Coordinates are in Å from the O, the vacant site, the H or the middle of two H.", "film's_making": "The film is modelled by 8 cubic, periodic and stoichiometric cells of 162 atoms, with no surface and no hydrogen of their own. A learned potential cooled each from a melt, at 10 K/ps from 1,900 to 700 K, at no pressure. r²SCAN relaxed the cells to zero pressure, though a cube keeps a shear stress of about 1 GPa, and aged them: it put a vacancy (neutral, and +2) or a proton at each O, or a hydride beside each metal atom, relaxed, undid that and relaxed again, and kept any form that was over 0.04 eV lower with no O–O or metal–metal bond. A wider search can still find lower ones. A sputtered or ALD film isn't made so, and its structure may differ.", "known_errors": "At 34 sites r²SCAN's search was repeated with twice the effort and another seed. Of their 60 forms, 49 kept their energy within 0.05 eV. Seven came out lower, by up to 0.4 eV (about 30% of r²SCAN's gap), and four higher, by up to 0.75. Forms in five compositions were relaxed again in cells eight times as large, in r²SCAN at the lower cutoff and with no new search. Some bare vacancies then gave their electrons to the band, and fell by 0.4 to 1.5 eV (30% of r²SCAN's gap or more), so the small cell can hold forms that a film wouldn't. They were all three neutral ones whose filled level lay within 0.3 eV of the conduction edge, three of 13 from there to 0.7, and seven of nine at +1 within 0.6, but none of 13 deeper forms. With electrons kept at the defect, 39 levels moved by 0.05 eV (root mean square; 4% of that gap), and 81 formation energies by 0.06, but 20 others, in which more than five atoms move over 0.5 Å, by 0.18 (15%). At the same structures, 16 r²SCAN levels differed in VASP by 0.04 eV, and 40 formation energies by 0.07 (root mean squares; 3 and 5% of the gap). From each method's conduction edge, 29 levels lay on average 0.57 eV higher in r²SCAN than in the RPA with G₀W₀'s edge, and 0.40 higher in HSE06 (19 and 14% of G₀W₀'s gap). DD-PBE0's and HISS's differed from the RPA's by 2 and 5% of it (root mean squares), though their gaps are 17% wider. Those tests were made before starts that rearrange the film were added at −1. With about twice the starts, that form's energy then stayed within 0.05 eV at 11 of 16 sites, fell at two, by up to 0.7 eV (about half of r²SCAN's gap), and rose at three, by up to 0.5. In cells eight times as large, 20 forms with two electrons trapped beside one H were relaxed again too. Five of the nine whose filled level lay over r²SCAN's conduction edge or within 0.3 eV of it gave them to the band, but none of 11 deeper ones. With their electrons kept, their levels moved by 0.05 eV (root mean square; 3% of r²SCAN's gap). ", "lab_check": "We found no measured thermodynamic level or formation energy of this defect in an amorphous film, so those and their trends with composition are unchecked. In crystalline ZnO, r²SCAN makes H on an O site a shallow donor, as is observed. Five of hydrogen's harmonic wavenumbers in crystalline ZnO and In₂O₃ were 5.3% from measured ones in r²SCAN (root mean square, with the stretches' anharmonicity taken out), which just misses our bar of 5%. This defect's two were 8% low and 5% high. HSE06's gap of amorphous InGaZnO₄ is 21% under measured ones, and DD-PBE0's and HISS's are 8 to 9% over.", "cell": {"atoms": "Ga36 Zn36 O90", "side_Å": 12.53, "film's_density_g/cm³": 5.17}, "site": "cell 2, site 98 (Ga2Zn2), an O that was chosen at random, apart from its cell's others", "that_O_in_the_perfect_film": {"its_metals_(and_how_many_O_each_has)": "Ga at 1.90 Å (4 O), Zn at 2.01 Å (4 O), Zn at 2.07 Å (4 O), Ga at 2.11 Å (5 O)", "Bader_charge_e": -1.32, "electron's_potential_energy_over_the_mean_at_O_eV": 0.18, "atoms_within_3.5_Å_xyz": "O 0.00 0.00 0.00; Ga 1.85 -0.27 0.32; Zn -1.04 0.60 1.61; Zn 0.65 1.68 -1.03; Ga -0.93 -1.75 -0.73; O -0.54 -1.11 -2.43; O 2.33 1.49 0.03; O -2.59 -1.13 0.10; O 0.08 -2.91 0.33; O 2.46 -1.29 -1.03; O 1.95 -1.02 2.01; O 0.29 1.56 2.62; Zn 0.24 -2.28 2.11; O -1.29 -1.13 2.63; Zn -1.53 0.44 -2.77; Zn 1.42 -1.22 -2.65; O 1.77 0.95 -2.62; O -2.77 1.41 1.33; O -0.26 3.31 -0.90; O -2.65 1.59 -1.52"}, "cell's_gap_eV": {"r²SCAN": 1.89, "HSE06": 3.14, "DD-PBE0": 4.41, "HISS": 4.07, "HSE06, relaxed": 3.17}, "calculated_static_permittivity_in_the_correction": 10.8, "charges": [{"charge": "+1", "starting_structures": "28", "hydrogen_is": "H on metal", "hydrogen": [{"nearest_O_Å": 2.603, "its_metals": "Zn at 1.68 Å (3 O), Zn at 1.71 Å (3 O)", "Bader_charge_e": -0.45}], "from_the_chosen_site_Å": 0.52, "film's_change": {"furthest_move": "Ga by 1.12 Å", "move_over_0.5_Å": "1 Ga, 3 O and 1 Zn", "bonds_broken": "1 Ga–O and 1 Zn–O", "bonds_made": "2 Ga–O and 2 Zn–O"}, "atoms_within_3.5_Å_xyz": "H 0.00 0.00 0.00; Zn 0.92 1.09 -0.89; Zn -0.79 0.26 1.50; O -0.25 -1.38 -2.19; Ga -0.87 -2.46 -0.87; O 2.62 1.16 0.06; O 0.54 1.12 2.60; O -2.42 -1.67 -0.04; O 0.05 2.80 -0.98; O -2.58 0.96 1.21; O -0.98 -1.46 2.49; Zn -1.28 0.04 -2.82; O -2.43 1.16 -1.60; Ga 3.19 -0.53 0.46; Zn 0.46 -2.60 1.93; O 2.24 -1.53 1.90; Ga -3.34 0.06 -0.26; O 2.04 0.51 -2.62; Zn 1.68 -1.63 -2.47; O 0.26 -3.39 0.23; O 2.84 -1.65 -0.93", "H's_wavenumbers_cm⁻¹": [1506, 1007, 565], "formation_energy_eV": {"r²SCAN": 2.92, "HSE06": 3.04, "DD-PBE0": 3.61, "HISS": 3.61, "HSE06, relaxed": 3.06}, "of_which_the_images'_correction_in_r²SCAN_eV": 0.13, "to_add_for_a_free_energy_eV": {"note": "Those two gases can't be in equilibrium together. In H₂, water sets a far lower potential for O, which wasn't calculated."}}, {"charge": "0", "starting_structures": "12, of which 7 gave electrons to the conduction band", "hydrogen_is": "H on metal", "hydrogen": [{"nearest_O_Å": 2.599, "its_metals": "Ga at 1.63 Å (3 O), Zn at 1.89 Å (3 O)", "Bader_charge_e": -0.45}], "trapped_electrons": {"of_the_highest_filled_level": "Ga with 3 O has 25% (and gains 0.50 e), Zn with 3 O has 15% (and gains 0.17 e)", "closest_of_those_metals": "Ga–Zn at 2.78 Å, against 3.01 in the perfect film"}, "from_the_chosen_site_Å": 0.36, "film's_change": {"furthest_move": "O by 2.90 Å", "move_over_0.5_Å": "2 O, 2 Zn and 1 Ga", "bonds_broken": "1 Ga–O and 4 Zn–O", "bonds_made": "4 Zn–O"}, "trapped_electrons'_Kohn–Sham_level_eV": {"r²SCAN": -1.08, "HSE06": -1.85, "DD-PBE0": -3.0, "HISS": -2.53, "HSE06, relaxed": -1.75}, "formation_energy_eV": {"r²SCAN": 5.25, "HSE06": 5.15, "DD-PBE0": 5.2, "HISS": 5.44, "HSE06, relaxed": 5.15}}, {"charge": "−1", "starting_structures": "119, of which 51 gave electrons to the conduction band, 3 trapped their charge elsewhere in the film, 1 went to another place or bonding and 3 were passed over, as undoing such a form left the glass itself lower", "hydrogen_is": "H on metal", "hydrogen": [{"nearest_O_Å": 2.603, "its_metals": "Ga at 1.63 Å (3 O), Zn at 1.85 Å (3 O)", "Bader_charge_e": -0.45}], "trapped_electrons": {"of_the_highest_filled_level": "Ga with 3 O has 20% (and gains 0.74 e), Zn with 3 O has 17% (and gains 0.39 e)", "closest_of_those_metals": "Ga–Zn at 2.42 Å, against 3.01 in the perfect film"}, "from_the_chosen_site_Å": 0.34, "film's_change": {"furthest_move": "O by 2.87 Å", "move_over_0.5_Å": "2 O, 3 Zn and 1 Ga", "bonds_broken": "1 Ga–O and 4 Zn–O", "bonds_made": "4 Zn–O"}, "atoms_within_3.5_Å_xyz": "H 0.00 0.00 0.00; Ga 1.61 -0.22 -0.15; Zn -1.08 0.38 1.46; O -0.68 -1.22 -2.20; O 1.97 -1.00 1.54; Ga -1.20 -2.28 -0.85; O 0.24 1.37 2.37; O 2.27 1.47 -0.72; O -1.27 -1.38 2.33; O 2.29 -1.28 -1.48; O -2.73 -1.43 -0.10; O 0.06 -3.11 0.15; O -2.80 1.14 1.13; Zn 0.32 -2.59 1.97; Zn 1.02 2.19 -2.27; O -0.29 3.16 -1.25; Zn 1.38 0.07 3.14; Zn -1.77 0.06 -2.98", "H's_wavenumbers_cm⁻¹": [1604, 926, 680], "trapped_electrons'_Kohn–Sham_level_eV": {"r²SCAN": -0.84, "HSE06": -1.59, "DD-PBE0": -2.7, "HISS": -2.18, "HSE06, relaxed": -1.59}, "formation_energy_eV": {"r²SCAN": 4.66, "HSE06": 4.22, "DD-PBE0": 3.73, "HISS": 4.08, "HSE06, relaxed": 4.2}, "of_which_the_images'_correction_in_r²SCAN_eV": 0.1, "to_add_for_a_free_energy_eV": {"note": "Those two gases can't be in equilibrium together. In H₂, water sets a far lower potential for O, which wasn't calculated."}}], "notes": ["At charge −1, a start whose charge was trapped further off, and so doesn't count as this defect's, lay 0.4 eV lower in the search.", "At charge −1, the film doesn't go back once the defect is undone, but in r²SCAN stays 0.36 eV over where it began."], "note_on_the_runs": "A run of rough relaxations has up to four, with the time of all and the steps of the longest.", "run_times": ["rough r²SCAN relaxations of a search, in our DFT code, 102 runs (162 atoms): 67 to 1,895 s each on 4 vCPUs (AMD EPYC, AMD EPYC 9755, Intel Xeon).", "relaxations with a learned potential, and not DFT, 2 runs (162 atoms): 5 to 6 s each on one shared H100.", "r²SCAN relaxation and single point, in our DFT code, 6 runs (162 atoms): 141 to 417 s each on 8 vCPUs (AMD EPYC, AMD EPYC 9755).", "single points in HSE06, DD-PBE0, HISS, with the search for lower states, in our DFT code, 5 runs (162 atoms): 43 to 136 s each on one H100.", "HSE06 relaxation and single point, in our DFT code, 5 runs (162 atoms): 21 to 55 s each on one H100.", "r²SCAN force constants by finite differences, in our DFT code, 3 runs (162 atoms): 142 to 306 s each on 8 vCPUs (AMD EPYC, AMD EPYC 9755).", "the molecule O₂ in each method, in our DFT code (2 atoms): 79 s on one H200.", "the molecule H₂ in each method, in our DFT code (2 atoms): 50 s on one H200.", "single points in r²SCAN, HSE06, DD-PBE0, HISS, with the search for lower states, in our DFT code (162 atoms): 104 s on one H100.", "single points in HSE06, with the search for lower states, in our DFT code (162 atoms): 36 s on one H100."]}